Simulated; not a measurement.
{"formula": "Bi2Cu5B4O14", "space_group": "P-1", "property": "refractive index and optical absorption", "method": {"name": "r²SCAN by independent particles, moved to HSE06's gap, without excitons, local fields, phonons or spin–orbit coupling", "program": "dft", "known_error": "We have no test on magnets, and in our tests on 54 other crystals with direct gaps over 1.2 eV, it missed the refractive index measured below the gap by 3% on average."}, "notes": ["Spin–orbit coupling, which is left out, narrows the band gap by an estimated 0.07 eV, and may move the onsets by as much.", "The onsets share the error of HSE06's gap. In our tests on nine magnetic oxides of copper, HSE06's gap was always wider than the measured one, by 1.4 eV on average.", "Coordinates of k are in the reciprocal axes of the conventional cell.", "The remaining notes are on the crystal's structure and ground state.", "r²SCAN binds monovalent Cu in oxides too weakly against divalent Cu and the metal, by about 0.1 eV for each Cu atom in our test against measurement. So it makes Cu₂O unstable against CuO and Cu, though the real one is stable.", "r²SCAN can choose the wrong magnetic order, or give one to a crystal that really has none."], "caution": "Some of these results are doubtful; see the notes after them.", "structure": {"cell": {"a": 3.525, "b": 9.123, "c": 10.129, "alpha": 68.03, "beta": 81.93, "gamma": 83.18}, "sites": [["Bi", "2i", 0.0104, 0.3551, 0.3275], ["Cu", "1a", 0, 0, 0], ["Cu", "1e", 0.5, 0.5, 0], ["Cu", "1f", 0.5, 0, 0.5], ["Cu", "2i", 0.4494, 0.8216, 0.8475], ["B", "2i", 0.0124, 0.8663, 0.3087], ["B", "2i", 0.3672, 0.7053, 0.1683], ["O", "2i", 0.0663, 0.1273, 0.5585], ["O", "2i", 0.1023, 0.0116, 0.8086], ["O", "2i", 0.1454, 0.3431, 0.118], ["O", "2i", 0.215, 0.7298, 0.294], ["O", "2i", 0.3874, 0.8276, 0.0399], ["O", "2i", 0.4426, 0.8031, 0.6648], ["O", "2i", 0.4905, 0.5534, 0.178]], "relaxed_in": "r²SCAN", "starting_structure": "a calculated one from the Open Quantum Materials Database"}, "values": {"refractive_index_at_long_wavelengths": 1.94, "electronic_permittivity": 3.77, "refractive_index_at_589_nm": 2.0, "refractive_index_at_589_nm_by_polarisation": {"at 37° from a": 1.89, "at 48° from b": 2.01, "at 45° from c": 2.08}, "birefringence_at_long_wavelengths": 0.163, "birefringence_at_589_nm": 0.188, "abbe_number": 22, "onset_of_direct_absorption_at_1_per_μm_eV": 3.69, "onset_above_band_gap_eV": 0.04, "onset_of_direct_absorption_at_10_per_μm_eV": 3.83, "direct_absorption_at_589_nm_per_μm": 0, "efficiency_of_an_ideal_solar_cell_0.5_μm_thick_by_direct_absorption_percent": 0.6}, "ground_state": {"method": "r²SCAN", "program": "dft", "energy_above_hull_meV_per_atom": 28, "magnetic_order": "ferrimagnetic"}, "notes_on_the_results": {"notes": ["Every transition is moved up by 2.17 eV, which makes the least direct gap 3.69 eV, as in HSE06. The band gap in HSE06 is 3.65 eV, and without phonons nothing is absorbed between the two.", "The transition across r²SCAN's least direct gap, at the zone-boundary point k = (0.5, 0, 0.5), is weak: its Kane energy 2|p|²/m is 0.02 eV, as a mean over polarisations. No transition at that point up to 3.0 eV higher has a mean Kane energy of 1 eV.", "The polarisations' onsets lie close together: their spread, from where one reaches 1 per μm to where all do, is 0.04 eV.", "Up to 11 eV, the mean ε₂, smoothed, has peaks of 1.9 at 4.0 eV, 3.3 at 6.9 eV and 3.6 at 9.0 eV.", "The shift exceeds the gap that it corrects, so the strength of the absorption near the edge is uncertain. Where that absorption is strong, the index is uncertain too, even at long wavelengths. In a magnet one shift for all transitions is crude, and those within an ion's own shell, which colour many such crystals, are missing. Local fields, which are strong in a molecule or a molecular ion, would lower the index most along its bonds, and can halve the birefringence. If p, d or f levels of Bi form a band edge, spin–orbit coupling mixes them, which can brighten a weak or forbidden transition, though not one that parity forbids.", "The remaining notes are on the crystal's structure and ground state.", "The crystal's relaxation began in space group P1 with 25 atoms in the primitive cell, and ended within 0.03 Å of the higher symmetry of space group P-1.", "Without a U, the gap in r²SCAN of a compound with moments on an open d shell can be several times too narrow."]}, "run_times": {"this_property": ["HSE06 single point with band energies (25 atoms, 30 k-points, bands at 5 k-points, spin-polarised): 2.3 min on 16 vCPUs (AMD EPYC).", "r²SCAN single point with independent-particle optics, 2 runs (25 atoms, 144 k-points, spin-polarised): 2.6 min (1 k-point for the optics, 35 empty bands) and 21 min (68 empty bands) on 16 vCPUs (AMD EPYC).", "Together these used 6.9 vCPU-hours."]}}